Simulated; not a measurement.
{"formula": "NaTl2GdF6", "space_group": "I4/m", "property": "effective masses", "method": {"name": "r²SCAN without spin–orbit coupling or phonons, as the bare bands' conductivity masses, averaged over each edge's carriers at 300 K", "program": "The DFT code and BoltzTraP2 26.3.1", "known_error": "We have no test on magnets, whose masses depend strongly on the functional."}, "notes": ["A carrier's mass is the harmonic mean over directions.", "The distance to the next band is the least at one k-point, among the states within 0.1 eV of the edge.", "A density-of-states mass is that of one band with both spins which would hold as many carriers.", "Spin–orbit coupling on its heavy atoms can change the masses markedly.", "The moments are held in their order, which a real crystal may have lost at 300 K. Another order, even of nearly the same energy, can halve or double a heavy mass.", "Coordinates of k are in the reciprocal axes of the conventional cell.", "The remaining notes are on the crystal's structure and ground state.", "Without spin–orbit coupling, the gap in r²SCAN of a halide of Tl or Pb is typically about 10% too narrow.", "With spin–orbit coupling a gap in r²SCAN is usually too narrow, so it needn't be nearer the real one than the gap without.", "r²SCAN can choose the wrong magnetic order, or give one to a crystal that really has none."], "caution": "Some of these results are doubtful; see the notes after them.", "values": {"electron_mass_mₑ": 0.51, "electron_masses_by_direction_mₑ": {"in the ab plane": 0.43, "along c": 0.83}, "electron_density_of_states_mass_mₑ": 0.65, "effective_density_of_conduction_states_at_300_K_per_cm3": 1.3e+19, "conduction_bottom_at": "zone-boundary point k = (0.5, 0.5, 0)", "distance_to_the_next_conduction_band_of_its_spin_eV": 0.82, "distance_to_the_conduction_bottom_of_the_other_spin_eV": 0.04, "hole_mass_mₑ": 2.7, "hole_masses_by_direction_mₑ": {"in the ab plane": 4.0, "along c": 1.6}, "hole_density_of_states_mass_mₑ": 7.6, "effective_density_of_valence_states_at_300_K_per_cm3": 5.3e+20, "valence_top_at": "zone-boundary point k = (0, 0, 1)", "distance_to_the_next_valence_band_of_its_spin_eV": 0.0, "distance_to_the_valence_top_of_the_other_spin_eV": 0.01}, "structure": {"cell": {"a": 6.219, "c": 9.008}, "sites": [["Na", "2a", 0, 0, 0], ["Tl", "4d", 0, 0.5, 0.25], ["Gd", "2b", 0, 0, 0.5], ["F", "4e", 0, 0, 0.254], ["F", "8h", 0.2013, 0.3059, 0]], "relaxed_in": "r²SCAN", "starting_structure": "a calculated one, made by putting other elements into a structure from the Materials Project or the Crystallography Open Database and relaxing it with the learned potential PET-OMat"}, "ground_state": {"method": "r²SCAN", "program": "dft", "energy_above_hull_meV_per_atom": 58, "magnetic_order": "ferromagnetic", "kind_of_order_is_decided_in_this_method": false}, "notes_on_the_results": {"notes": ["HSE06 puts the valence top at zone-boundary point k = (0.5, 0.5, 0), so the holes' masses may differ from these.", "The remaining notes are on the crystal's structure and ground state.", "The magnetic order is undecided, since the lowest states are too close to rank with confidence."]}, "run_times": {"this_property": ["r²SCAN single point with band energies, 6 runs (10 atoms, 6×6×6 k-mesh, spin-polarised): from 9 s (bands at 320 k-points) to 20 s (bands at 256 k-points) on 16 vCPUs, summing to 84 s.", "BoltzTraP2, band interpolation and Boltzmann transport (10 atoms, 6 bands, 636 irreducible k-points): 23 s on 4 vCPUs (AMD EPYC).", "Together these used 24 vCPU-minutes."]}}